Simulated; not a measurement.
{"material": "amorphous Hf₆₆Zr₃₄ oxynitride with 49% N", "family": "amorphous high-κ oxides", "design": {"base": "Hf", "second": "Zr", "second_percent": 34, "third": null, "third_percent": 0, "fourth": null, "fourth_percent": 0, "nitrogen": 49}, "nominal_atomic_percent": {"Hf": 25.32, "N": 30.2, "O": 31.43, "Zr": 13.04}, "method": "One cell of this glass, which learned potentials quenched from the melt and DFT then relaxed. One cell's values scatter about the glass's. Springs kept the hot anions from pairing. So fast a quench leaves more disorder than a real glass has, and the composition may really crystallise or unmix. VASP then calculated the cells in r²SCAN+rVV10 at one k-point, without spin. A cell counts as relaxed if no force is over 0.15 eV/Å. A learned potential proposes how the ions follow a strain or a field, and directions in which it slides are pinned. That can leave one cell's modulus a fifth too high. The moduli are Voigt's averages, an upper bound. Neighbours are counted within 1.32 times the cation's usual distance to its three nearest anions, and their means are over the cations. The mean bond length averages each kind of bond's median. The formation energy is from the elements' crystals and molecules, whose runs had their own cutoff and k-meshes, with no correction. The electrons' responses are plain r²SCAN's. The spectrum is of independent electrons on a finer mesh, with the empty bands raised by HSE06's shift. Tauc's line is fitted where α is 30,000 to 200,000 per cm, and no gap is given where it ends well below the cells' lowest transitions. The index is at 633 nm, from ε∞ in a finite field, with that spectrum's dispersion.", "check_against_measurements": {"summary": "Against measurements on dense films and bulk glasses of oxides and oxynitrides, this method's mean error, and its root-mean-square error in a change, were: density 1% low and 5% (45 cases); Young's modulus 18% low and 21% (29 cases); index 1% high and 3% (34 cases); dielectric constant κ 3% low and 37% (76 cases); Tauc gap 13% low and 23% (31 cases, and 1 with no value). Over amorphous materials of all sorts, they were 1% high and 2% for 50 bond lengths, and 1% high and 13% for 53 coordination numbers. No formation energy or thermal conductivity was compared.", "properties": {"density": {"bar": "met", "least_change_taken_as_resolved": "12%"}, "Young's modulus": {"bar": "missed, with an error in a change of 21% (23% among films), against a bar of 11% and 64% for predicting no change", "least_change_taken_as_resolved": "26%"}, "refractive index": {"bar": "missed, with an error in a change of 4.1% among films, against a bar of 3.5% and 19% for predicting no change", "least_change_taken_as_resolved": "7%"}, "dielectric constant κ": {"bar": "missed, with an error in a change of 37% (45% among films), against a bar of 15% and 90% for predicting no change", "least_change_taken_as_resolved": "57%"}, "Tauc gap": {"bar": "missed, with an error in a change of 23%, against a bar of 9% and 39% for predicting no change", "least_change_taken_as_resolved": "26%"}, "mean bond length": {"bar": "missed, with an error in a change of 2.7% among films, against a bar of 2% and 22% for predicting no change", "least_change_taken_as_resolved": "4%"}, "mean coordination number": {"bar": "missed, with an error in a change of 13% (15% among films), against a bar of 10% and 69% for predicting no change", "least_change_taken_as_resolved": "17%"}}}, "known_limit": "In the comparison with measurements, five of nine films with much La or Zr had a calculated κ of 1.6 to 1.8 times the measured one, though two of LaLuO₃ had a third too little. So a rise in κ that comes from adding either may not be real.", "atoms_in_the_cell": {"Hf": 25, "N": 30, "O": 31, "Zr": 13}, "density_g_per_cm3": 8.283, "youngs_modulus_gpa": 156.809, "mean_coordination": 5.816, "mean_bond_length_angstrom": 2.143, "formation_energy_ev_per_atom": -2.686, "static_dielectric_constant": 26.456, "refractive_index": 2.485, "tauc_gap_ev": 3.207, "bulk_modulus_gpa": 151.129, "shear_modulus_gpa": 59.081, "electronic_dielectric_constant": 5.775, "hse06_gap_between_levels_at_gamma_ev": 3.181, "failures": [], "structure_from_the_learned_potential": {"cubic_cell_side_angstrom": 10.936, "positions_angstrom": {"Hf": [[1.657, 0.857, 7.733], [3.967, 9.309, 4.984], [4.119, 5.759, 5.403], [2.23, 7.184, 8.026], [8.346, 1.527, 4.096], [6.84, 7.812, 4.294], [0.536, 3.576, 9.55], [2.681, 8.729, 1.784], [3.845, 3.209, 10.849], [9.604, 7.658, 6.288], [0.45, 6.115, 0.636], [9.764, 2.736, 6.713], [3.741, 3.816, 7.78], [8.938, 3.392, 0.866], [10.002, 6.283, 8.789], [0.692, 7.298, 3.658], [3.585, 1.138, 2.545], [2.973, 5.148, 2.515], [7.847, 8.965, 9.564], [7.321, 4.705, 6.179], [0.564, 10.317, 4.057], [5.025, 6.291, 10.466], [4.662, 9.255, 8.195], [3.532, 0.022, 10.605], [0.19, 8.972, 10.025]], "N": [[1.893, 6.854, 1.925], [5.175, 4.291, 9.328], [7.663, 2.225, 2.242], [10.308, 6.117, 4.899], [2.245, 5.944, 4.463], [5.314, 3.988, 6.195], [9.637, 8.014, 0.212], [1.437, 0.943, 3.085], [4.295, 10.422, 1.567], [2.296, 9.01, 3.862], [10.889, 1.992, 8.351], [7.945, 2.165, 10.389], [6.761, 7.336, 10.651], [2.484, 3.171, 9.262], [7.37, 5.862, 4.463], [7.705, 8.17, 2.412], [2.614, 3.224, 3.151], [2.648, 1.616, 0.672], [9.465, 8.288, 8.495], [7.755, 4.866, 1.752], [7.499, 10.231, 0.576], [4.563, 4.838, 1.044], [3.116, 2.149, 6.653], [8.49, 3.433, 5.049], [1.009, 7.003, 9.78], [6.708, 0.799, 4.888], [2.847, 5.474, 7.112], [0.384, 3.253, 5.486], [0.425, 6.987, 7.16], [9.86, 5.002, 10.534]], "O": [[4.112, 7.386, 9.017], [3.848, 0.547, 4.499], [10.172, 6.329, 2.305], [5.283, 8.856, 3.439], [5.157, 9.754, 10.092], [1.164, 0.336, 5.851], [1.626, 4.385, 0.738], [10.664, 2.345, 0.089], [10.657, 8.705, 4.945], [6.155, 1.339, 7.596], [5.12, 10.316, 6.443], [3.074, 8.653, 6.88], [3.231, 10.8, 8.581], [8.5, 6.086, 7.215], [2.056, 9.533, 0.012], [0.267, 9.04, 2.345], [4.748, 5.236, 3.572], [9.562, 0.006, 3.351], [10.277, 10.579, 0.185], [10.779, 4.531, 7.878], [5.102, 2.321, 1.9], [9.076, 0.92, 6.129], [5.131, 1.662, 10.281], [7.938, 8.873, 5.591], [10.224, 3.465, 2.489], [5.062, 7.501, 5.525], [8.071, 3.455, 7.75], [6.642, 8.958, 7.958], [0.419, 10.457, 8.709], [4.286, 7.664, 0.962], [8.277, 10.842, 8.628]], "Zr": [[1.931, 2.147, 4.884], [5.881, 8.956, 1.295], [8.274, 6.73, 1.011], [9.723, 0.865, 9.641], [9.159, 4.945, 3.687], [6.045, 4.086, 2.47], [0.897, 5.227, 5.998], [5.095, 1.615, 5.871], [7.384, 10.643, 6.664], [1.05, 2.499, 1.817], [9.227, 9.61, 1.735], [6.591, 2.76, 8.944], [6.661, 1.165, 0.809]]}}, "structure_relaxed_by_dft": {"cubic_cell_side_angstrom": 10.958, "positions_angstrom": {"Hf": [[1.68, 0.914, 7.773], [3.989, 9.358, 4.973], [4.116, 5.799, 5.409], [2.229, 7.218, 8.031], [8.371, 1.555, 4.101], [6.867, 7.845, 4.312], [0.558, 3.568, 9.571], [2.71, 8.736, 1.783], [3.829, 3.189, 10.881], [9.629, 7.706, 6.31], [0.467, 6.136, 0.63], [9.782, 2.777, 6.736], [3.739, 3.827, 7.79], [8.951, 3.394, 0.885], [9.99, 6.277, 8.797], [0.68, 7.323, 3.661], [3.572, 1.106, 2.54], [2.993, 5.165, 2.513], [7.819, 9.017, 9.569], [7.321, 4.727, 6.203], [0.557, 10.36, 4.095], [5.053, 6.31, 10.473], [4.678, 9.268, 8.178], [3.557, 0.001, 10.601], [0.198, 8.981, 10.05]], "N": [[1.9, 6.867, 1.922], [5.149, 4.28, 9.356], [7.639, 2.24, 2.253], [10.318, 6.169, 4.929], [2.246, 5.956, 4.473], [5.304, 4.016, 6.202], [9.743, 8.0, 0.301], [1.437, 0.963, 3.111], [4.313, 10.421, 1.552], [2.321, 9.068, 3.841], [10.892, 1.999, 8.368], [7.942, 2.166, 10.432], [6.802, 7.345, 10.654], [2.482, 3.047, 9.235], [7.399, 5.899, 4.498], [7.719, 8.161, 2.407], [2.594, 3.245, 3.129], [2.636, 1.578, 0.666], [9.477, 8.313, 8.572], [7.783, 4.878, 1.792], [7.489, 10.236, 0.593], [4.587, 4.837, 1.038], [3.135, 2.164, 6.636], [8.497, 3.46, 5.077], [1.02, 7.013, 9.798], [6.73, 0.81, 4.889], [2.834, 5.488, 7.127], [0.373, 3.295, 5.491], [0.406, 6.993, 7.206], [9.858, 5.017, 10.576]], "O": [[4.132, 7.391, 9.018], [3.87, 0.553, 4.501], [10.24, 6.302, 2.342], [5.291, 8.854, 3.429], [5.186, 9.746, 10.079], [1.159, 0.386, 5.879], [1.65, 4.37, 0.686], [10.664, 2.347, 0.074], [10.757, 8.727, 5.015], [6.178, 1.354, 7.605], [5.144, 10.352, 6.445], [3.098, 8.657, 6.855], [3.244, 10.807, 8.58], [8.529, 6.113, 7.242], [2.073, 9.542, 0.02], [0.25, 9.065, 2.407], [4.752, 5.232, 3.595], [9.574, 0.0, 3.378], [10.253, 10.558, 0.17], [10.805, 4.532, 7.907], [5.064, 2.325, 1.895], [9.098, 0.95, 6.133], [5.127, 1.648, 10.308], [7.979, 8.919, 5.592], [10.217, 3.425, 2.513], [5.088, 7.524, 5.524], [8.077, 3.49, 7.773], [6.665, 8.98, 7.947], [0.452, 10.503, 8.754], [4.318, 7.645, 0.942], [8.293, 10.882, 8.647]], "Zr": [[1.923, 2.183, 4.896], [5.902, 8.95, 1.304], [8.324, 6.716, 0.988], [9.756, 0.868, 9.662], [9.183, 4.973, 3.719], [6.035, 4.11, 2.447], [0.886, 5.259, 6.014], [5.111, 1.627, 5.876], [7.411, 10.693, 6.667], [1.039, 2.48, 1.808], [9.249, 9.607, 1.762], [6.605, 2.762, 8.97], [6.659, 1.156, 0.816]]}}, "run_times": ["melt and quench on the learned potential PET-MAD-S 1.6 (with VASP's single points, to correct its pressure), 6 runs (99 to 102 atoms): 7,243 to 11,464 s each on 4 vCPUs (AMD EPYC).", "r²SCAN+rVV10 relaxation in VASP, 6 runs (99 to 102 atoms): 587 to 1,143 s each on 16 vCPUs (AMD EPYC, Intel Xeon).", "r²SCAN response to a field in VASP, 4 runs (99 atoms): 1,619 to 6,077 s each on 16 vCPUs (AMD EPYC).", "r²SCAN+rVV10 force constants in VASP, 4 runs (99 atoms): 519 to 939 s each on 16 vCPUs (AMD EPYC, Intel Xeon).", "r²SCAN+rVV10 elastic constants in VASP, 6 runs (99 to 102 atoms): 881 to 2,296 s each on 16 vCPUs (AMD EPYC, Intel Xeon).", "HSE06 levels in VASP, 4 runs (99 atoms): 180 to 306 s each on 16 vCPUs (AMD EPYC, Intel Xeon).", "r²SCAN optical spectrum in VASP, 4 runs (99 atoms): 643 to 970 s each on 16 vCPUs (AMD EPYC)."]}